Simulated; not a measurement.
{"formula": "In3Sn3Bi", "space_group": "P-1", "property": "band gap", "method": {"name": "HSE06, without phonons or spin–orbit coupling, but for the values that name the coupling", "program": "dft", "known_error": "In our tests HSE06 closed several narrow gaps, of up to 0.3 eV, and an optical one of 0.75 eV. A zero can also be false where the real crystal has a lower symmetry."}, "notes": ["The remaining notes are on the crystal's structure and ground state.", "The crystal's structure is within 0.1 Å of space group C2/m.", "r²SCAN puts grey tin, the reference for Sn, about 0.1 eV per atom too far below white tin, the metal (against the real difference in Mehl et al., arXiv:2010.07168). So a metal's formation energy can be about 0.1 eV too high for each Sn atom, as our fit to measured intermetallics also finds, with a wide scatter. That changes its energy above the hull only where elemental Sn is a competing phase."], "caution": "The crystal's structure or ground state is in some doubt; see the notes after the results.", "values": {"band_gap_eV": 0.0, "band_gap_with_spin_orbit_eV": 0.0}, "structure": {"cell": {"a": 6.122, "b": 9.03, "c": 8.725, "alpha": 118.08, "beta": 89.94, "gamma": 109.75}, "sites": [["In", "2i", -0.0367, 0.4275, 0.2871], ["In", "2i", 0.2451, -0.0098, 0.9903], ["In", "2i", 0.1047, 0.7091, 0.1437], ["Sn", "2i", 0.1745, 0.8477, 0.5648], ["Sn", "2i", 0.3877, 0.2764, 0.8594], ["Sn", "2i", 0.5364, 0.5714, 0.7315], ["Bi", "2i", 0.3232, 0.1489, 0.4232]], "relaxed_in": "r²SCAN", "starting_structure": "a calculated one from the Alexandria database"}, "ground_state": {"method": "r²SCAN", "program": "dft", "energy_above_hull_meV_per_atom": 100, "band_gap_eV": 0.0, "band_gap_with_spin_orbit_eV": 0.0, "magnetic_order": "none"}, "notes_on_the_results": {"notes": ["When HSE06 is made self-consistent with spin–orbit coupling, there is still no gap.", "The remaining notes are on the crystal's structure and ground state.", "The crystal's relaxation moved far from the starting structure."]}, "run_times": {"this_property": ["HSE06 single point with band energies (14 atoms, 45 k-points, bands at 12 k-points): 42 s on 32 vCPUs (Intel Xeon).", "r²SCAN+SOC single point with band energies (14 atoms, 80 k-points, with a search for the band edges over many further k-points): 65 s on 16 vCPUs (Intel Xeon).", "HSE06+SOC single point with band energies (14 atoms, 45 k-points, bands at 3 k-points): 10 min on 16 vCPUs (Intel Xeon).", "Together these used 3.3 vCPU-hours."]}}